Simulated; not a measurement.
{"formula": "K2Hg(BrO3)2(NO3)2", "space_group": "Pnnm", "property": "phonon spectrum", "method": {"name": "harmonic phonons by finite displacements in r²SCAN", "program": "Our DFT code for the forces and phonopy 4.13 for the interpolation, with our own scripts for the force constants and sums", "known_error": "In our tests of r²SCAN, 11 of 136 crystals with a measured structure had an imaginary mode, and in 7 crystals whose lowest mode was at 20i to 73i cm⁻¹, VASP's lay within 9 cm⁻¹ of it."}, "notes": ["The force constants are from frozen waves at 8 distinct wavevectors, on a superlattice that is at least 11 Å across.", "The LO–TO splitting is from Born charges and ε∞ found by perturbation theory in our DFT code with r²SCAN.", "The optical frequencies at Γ are without the shift of the longitudinal modes.", "The zone's boundary is listed only where a wave doubles the cell.", "The dispersion's lines are in the reciprocal axes of the conventional cell, and run from Γ up to the wave that doubles the primitive cell. A point with * is interpolated, which is least sure for the lowest branches, and can make a real mode imaginary. At ζ = 0 the longitudinal modes have their shift for that direction. Only the lowest and the highest modes are listed, and … stands for the rest.", "A negative frequency is an imaginary one.", "Wavevectors q are in the reciprocal axes of the conventional cell.", "The values leave out spin–orbit coupling.", "The remaining notes are on the crystal's structure and ground state.", "The gap in r²SCAN is typically 20 to 30% too narrow, by our tests."], "caution": "Some of these results are doubtful; see the notes after them.", "values": {"has_imaginary_modes": true, "most_imaginary_frequency_cm-1": -85, "most_imaginary_at": "Γ", "highest_frequency_cm-1": 1505, "optical_frequencies_at_gamma_cm-1": [-85, -84, -79, -74, 27, 37, 40, 44, 46, 49, 51, 61, 62, 65, 67, 70, 72, 72, 74, 76, 82, 83, 86, 93, 94, 95, 99, 104, 105, 108, 110, 110, 111, 114, 120, 121, 122, 124, 125, 125, 125, 126, 131, 151, 151, 152, 154, 160, 164, 165, 167, 167, 171, 173, 174, 175, 188, 190, 194, 196, 196, 202, 205, 343, 346, 347, 352, 367, 368, 372, 374, 447, 449, 455, 455, 693, 694, 709, 710, 713, 713, 723, 723, 739, 739, 742, 742, 775, 779, 780, 787, 811, 812, 824, 824, 843, 843, 845, 854, 1081, 1081, 1081, 1081, 1309, 1309, 1332, 1332, 1435, 1440, 1463, 1465], "highest_longitudinal_frequency_at_gamma_cm-1": 1505, "frequencies_at_zone_boundary_cm-1": {"q = (0, 1/2, 0)": [-84, -84, -76, -76, 15, 15, 21, 21, 35, 35, 44, 44, 57, 57, 58, 58, 62, 62, 69, 69, 79, 79, 80, 80, 82, 82, 91, 91, 102, 102, 105, 105, 109, 109, 109, 109, 116, 116, 122, 122, 124, 124, 125, 125, 129, 129, 151, 151, 155, 155, 165, 165, 166, 166, 169, 169, 174, 174, 190, 190, 193, 193, 199, 199, 203, 203, 344, 344, 350, 350, 367, 367, 373, 373, 451, 451, 457, 457, 694, 694, 709, 709, 713, 713, 723, 723, 739, 739, 742, 742, 777, 777, 786, 786, 812, 812, 824, 824, 844, 844, 855, 855, 1081, 1081, 1081, 1081, 1309, 1309, 1332, 1332, 1437, 1437, 1468, 1468], "q = (1/2, 1/2, 0)": [-82, -82, -70, -70, 28, 28, 34, 34, 34, 34, 50, 50, 55, 55, 69, 69, 69, 69, 77, 77, 77, 77, 77, 77, 90, 90, 92, 92, 102, 102, 105, 105, 111, 111, 111, 111, 114, 114, 117, 117, 120, 120, 134, 134, 137, 137, 149, 149, 155, 155, 156, 156, 157, 157, 173, 173, 183, 183, 184, 184, 187, 187, 194, 194, 202, 202, 346, 346, 350, 350, 368, 368, 374, 374, 448, 448, 455, 455, 694, 694, 710, 710, 714, 714, 722, 722, 740, 740, 742, 742, 784, 784, 788, 788, 812, 812, 824, 824, 844, 844, 852, 852, 1081, 1081, 1082, 1082, 1318, 1318, 1323, 1323, 1438, 1438, 1494, 1494], "q = (1/2, 0, 0)": [-82, -82, -70, -70, 25, 25, 36, 36, 38, 38, 46, 46, 56, 56, 65, 65, 72, 72, 76, 76, 78, 78, 79, 79, 87, 87, 92, 92, 104, 104, 104, 104, 110, 110, 111, 111, 114, 114, 118, 118, 119, 119, 130, 130, 142, 142, 150, 150, 155, 155, 156, 156, 157, 157, 173, 173, 180, 180, 183, 183, 189, 189, 194, 194, 202, 202, 346, 346, 350, 350, 368, 368, 374, 374, 447, 447, 455, 455, 694, 694, 710, 710, 714, 714, 722, 722, 740, 740, 742, 742, 784, 784, 789, 789, 812, 812, 824, 824, 843, 843, 852, 852, 1081, 1081, 1082, 1082, 1318, 1318, 1323, 1323, 1438, 1438, 1495, 1495], "q = (1/2, 0, 1/2)": [-74, -74, -62, -62, 43, 43, 49, 49, 54, 54, 55, 55, 67, 67, 72, 72, 76, 76, 79, 79, 84, 84, 85, 85, 91, 91, 96, 96, 97, 97, 100, 100, 105, 105, 106, 106, 113, 113, 121, 121, 130, 130, 133, 133, 136, 136, 143, 143, 150, 150, 164, 164, 166, 166, 169, 169, 178, 178, 180, 180, 188, 188, 205, 205, 220, 220, 338, 338, 343, 343, 378, 378, 378, 378, 444, 444, 446, 446, 714, 714, 714, 714, 736, 736, 742, 742, 745, 745, 757, 757, 770, 770, 778, 778, 812, 812, 824, 824, 842, 842, 842, 842, 1081, 1081, 1081, 1081, 1337, 1337, 1343, 1343, 1432, 1432, 1460, 1460], "q = (1/2, 1/2, 1/2)": [-74, -74, -62, -62, 43, 43, 49, 49, 52, 52, 56, 56, 67, 67, 72, 72, 77, 77, 80, 80, 82, 82, 86, 86, 90, 90, 96, 96, 99, 99, 101, 101, 103, 103, 107, 107, 111, 111, 120, 120, 132, 132, 132, 132, 141, 141, 142, 142, 148, 148, 165, 165, 167, 167, 167, 167, 178, 178, 179, 179, 188, 188, 206, 206, 220, 220, 338, 338, 343, 343, 378, 378, 379, 379, 444, 444, 446, 446, 714, 714, 714, 714, 736, 736, 742, 742, 744, 744, 762, 762, 765, 765, 779, 779, 812, 812, 824, 824, 841, 841, 843, 843, 1081, 1081, 1081, 1081, 1337, 1337, 1343, 1343, 1431, 1431, 1460, 1460], "q = (0, 1/2, 1/2)": [-73, -73, -56, -56, 25, 25, 39, 39, 46, 46, 63, 63, 64, 64, 68, 68, 70, 70, 73, 73, 84, 84, 84, 84, 89, 89, 90, 90, 100, 100, 102, 102, 113, 113, 114, 114, 126, 126, 126, 126, 128, 128, 135, 135, 138, 138, 148, 148, 150, 150, 157, 157, 164, 164, 170, 170, 173, 173, 180, 180, 185, 185, 210, 210, 215, 215, 338, 338, 344, 344, 378, 378, 379, 379, 442, 442, 446, 446, 713, 713, 714, 714, 738, 738, 741, 741, 746, 746, 758, 758, 771, 771, 790, 790, 812, 812, 824, 824, 842, 842, 842, 842, 1081, 1081, 1081, 1081, 1321, 1321, 1365, 1365, 1432, 1432, 1454, 1454], "q = (0, 0, 1/2)": [-73, -73, -56, -56, 26, 26, 39, 39, 46, 46, 63, 63, 63, 63, 69, 69, 74, 74, 78, 78, 78, 78, 83, 83, 86, 86, 90, 90, 98, 98, 109, 109, 111, 111, 119, 119, 120, 120, 128, 128, 128, 128, 136, 136, 136, 136, 148, 148, 150, 150, 158, 158, 162, 162, 171, 171, 174, 174, 181, 181, 184, 184, 210, 210, 215, 215, 338, 338, 344, 344, 378, 378, 379, 379, 442, 442, 446, 446, 713, 713, 714, 714, 738, 738, 741, 741, 745, 745, 761, 761, 767, 767, 791, 791, 812, 812, 824, 824, 841, 841, 843, 843, 1081, 1081, 1081, 1081, 1321, 1321, 1366, 1366, 1433, 1433, 1454, 1454]}, "dispersion_cm-1": {"(ζ, 0, 0)": {"ζ = 0": [-85, -84, -79, -74, 0, 0, 0, 27, 37, 40, 44, 46, 49, 53, 61, 62, 65, "…", 1332, 1435, 1440, 1463, 1505], "ζ = 1/4*": [-83, -82, -75, -72, 7, 21, 32, 34, 38, 39, 40, 45, 54, 58, 62, "…", 1329, 1437, 1438, 1478, 1502], "ζ = 1/2": [-82, -82, -70, -70, 25, 25, 36, 36, 38, 38, 46, 46, 56, 56, 65, 65, 72, 72, 76, 76, 78, 78, 79, 79, 87, 87, 92, 92, 104, 104, "…", 1082, 1082, 1318, 1318, 1323, 1323, 1438, 1438, 1495, 1495]}, "(0, ζ, 0)": {"ζ = 0": [-85, -84, -79, -74, 0, 0, 0, 27, 38, 40, 44, 46, 49, 51, 61, 62, 67, "…", 1332, 1435, 1440, 1465, 1471], "ζ = 1/4*": [-85, -84, -78, -75, 7, 11, 19, 23, 31, 42, 45, 47, 50, 51, 61, "…", 1332, 1435, 1439, 1466, 1470], "ζ = 1/2": [-84, -84, -76, -76, 15, 15, 21, 21, 35, 35, 44, 44, 57, 57, 58, 58, 62, 62, 69, 69, 79, 79, 80, 80, 83, 83, 91, 91, 102, 102, "…", 1081, 1081, 1309, 1309, 1332, 1332, 1437, 1437, 1468, 1468]}, "(0, 0, ζ)": {"ζ = 0": [-85, -84, -79, -67, 0, 0, 0, 27, 37, 40, 44, 46, 49, 51, 62, 65, 67, "…", 1367, 1435, 1440, 1463, 1465], "ζ = 1/4*": [-79, -78, -68, -61, 14, 24, 34, 36, 37, 42, 51, 60, 61, 65, 67, "…", 1368, 1433, 1437, 1459, 1459], "ζ = 1/2": [-73, -73, -56, -56, 26, 26, 39, 39, 46, 46, 63, 63, 63, 63, 69, 69, 74, 74, 78, 78, 78, 78, 83, 83, 86, 86, 90, 90, 98, 98, "…", 1081, 1081, 1321, 1321, 1366, 1366, 1433, 1433, 1454, 1454]}}, "density_of_states": {"bin_width_cm-1": 100, "percent_of_modes": [23, 29, 2, 7, 4, 0, 0, 14, 7, 0, 4, 0, 0, 4, 3, 0], "percent_imaginary": 3.5}, "mean_frequency_cm-1": null, "zero_point_energy_meV_per_atom": null, "vibrational_entropy_J_per_K_mol_atoms": null, "isochoric_heat_capacity_J_per_K_mol_atoms": null}, "structure": {"cell": {"a": 7.245, "b": 14.166, "c": 5.589}, "sites": [["K", "4g", 0.2511, 0.2793, 0], ["Hg", "2a", 0, 0, 0], ["N", "4g", 0.3722, 0.9142, 0], ["Br", "4g", 0.2634, 0.6165, 0], ["O", "4g", 0.1566, 0.7189, 0], ["O", "4g", 0.4726, 0.1218, 0], ["O", "8h", 0.0906, 0.1255, 0.2683], ["O", "8h", 0.2088, 0.4331, 0.3061]], "relaxed_in": "r²SCAN", "starting_structure": "a measured one from the Crystallography Open Database"}, "ground_state": {"method": "r²SCAN", "program": "our DFT code", "energy_above_hull_meV_per_atom": 141, "magnetic_order": "none"}, "notes_on_the_results": {"notes": ["There are imaginary modes at 8 of the 8 wavevectors that were calculated. The lowest calculated mode is 85i cm⁻¹ at Γ. It has 90% of its kinetic energy on O. O moves furthest. So the crystal would distort at 0 K, unless zero-point motion prevents it. Heat can make such a structure stable, which harmonic phonons can't show.", "The sums over the modes don't count as values, since they need every mode to be real. With every imaginary mode, which is 3.5% of all, taken as a real one of the same size, the sums over the zone give a mean frequency of 404 cm⁻¹, a zero-point energy of 75.2 meV per atom, and at 298 K an entropy of 27.0 and a heat capacity of 18.1 J/(K·mol of atoms). The lowest gap in the spectrum runs from 221 to 338 cm⁻¹."]}, "run_times": {"this_property": ["Our DFT code, r²SCAN single point (38 atoms, 32 k-points): 56 s on 4 vCPUs (Intel Xeon).", "Our DFT code, r²SCAN single point, 148 runs: from 15 s (38 atoms, 32 k-points) to 2.0 min (76 atoms, 16 k-points) on 16 vCPUs (Intel Xeon), summing to 2.0 h.", "Our DFT code, r²SCAN DFPT permittivity and Born charges with their ground state (38 atoms, 24 k-points, further k-points of its own for the field's response): 65 s on 16 vCPUs (Intel Xeon).", "phonopy, phonon spectrum and thermal properties from given force constants (38 atoms): 9 s on 4 vCPUs (AMD EPYC).", "phonopy, phonon density of states from given force constants (38 atoms): 3 s on 4 vCPUs (AMD EPYC).", "phonopy, phonon dispersion from given force constants (38 atoms): 2 s on 4 vCPUs (AMD EPYC).", "Together these used 32 vCPU-hours."]}}